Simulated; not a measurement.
{"formula": "VCoNiZn", "space_group": "P4mm", "property": "magnetocrystalline anisotropy and orbital moments", "method": {"name": "r²SCAN with spin–orbit coupling, in the projected form, by second variation, summed by tetrahedra", "program": "dft", "known_error": "On 20 ferromagnetic metals in our tests, given their measured structures and orders, it had the measured easy direction for 16 and the anisotropy constant within a factor of two for 10, but another order can reverse its sign. r²SCAN has no unique form for spins that can tilt. On 60 random magnets with small cells, in the DFT code but with smearing, older PAW data and coarser k-meshes, the spin–orbit part in its multicollinear form, which we trust less, differed from the projected form's by a median of 21%, and had the other sign for 6. In the projected form, second variation came within 10% of self-consistent runs for 56 of the 58 of those that had both."}, "notes": ["These values belong to the calculated collinear order, which may well not be the real one, and another order would have others.", "The anisotropy field is 2K/M, the magnetic hardness is √(K/μ₀M²), and the bound on the energy product is for a coercivity as large as that field.", "The anisotropy is for 0 K, and includes the dipolar energy. We haven't tested the orbital moments against measurements.", "The remaining notes are on the crystal's structure and ground state.", "r²SCAN puts the magnetic metals Cr, Fe and Co too low in energy beside many of their compounds, so one that has been made can seem unstable, most of all where that element is among its competing phases.", "r²SCAN can give a metal moments that are too large, or that the real one lacks, and can choose the wrong order."], "caution": "The crystal's structure or ground state is in some doubt; see the notes after the results.", "values": {"anisotropy_constant_MJ_per_m3": 0.47, "anisotropy_energy_meV_per_magnetic_atom": 0.14, "easy_axis": "c", "direction_is_clear_of_the_k_point_error": true, "anisotropy_field_T": 2.2, "magnetic_hardness_parameter": 1.45, "bound_on_the_energy_product_kJ_per_m3": 56, "spin_magnetisation_T": 0.53, "orbital_moments_μB": {"spins along c": {"V": 0.003, "Co": 0.038, "Ni": 0.024}, "spins along a": {"V": 0.005, "Co": 0.042, "Ni": 0.019}}}, "structure": {"cell": {"a": 2.883, "c": 5.701}, "sites": [["V", "1a", 0, 0, 0], ["Co", "1b", 0.5, 0.5, 0.2346], ["Ni", "1b", 0.5, 0.5, 0.7523], ["Zn", "1a", 0, 0, 0.4955]], "relaxed_in": "r²SCAN", "starting_structure": "a calculated one from the Alexandria database"}, "ground_state": {"method": "r²SCAN", "program": "dft", "energy_above_hull_meV_per_atom": 54, "magnetic_order": "ferromagnetic"}, "notes_on_the_results": {"notes": ["Spin–orbit coupling is added to the collinear state by second variation. In r²SCAN the spin moments within atomic spheres are V 0.49, Co 1.32, Ni 0.43 μB. The magnetic atoms are taken to be those of Co.", "The easy axis is c. Spins at right angles to it, along a, cost 0.140 meV per magnetic atom more, so K = 0.47 MJ/m³, to within about 0.04 from the k-points and how they are summed.", "In meV per magnetic atom, the energy along a less that along c is made of +0.122 from spin–orbit coupling in second variation with smearing, +0.026 from removing the smearing and −0.009 from the dipolar fields between the atoms (without a sample's shape). Half the change in each element's spin–orbit energy is V +0.028, Co −0.005, Ni +0.097, Zn +0.001. That splits what two elements cause together equally between them, and would add up to the first part if second order were exact.", "Orbital moments are means over a site's atoms, projected on orthogonalised (Löwdin) atomic orbitals, in second variation, and positive where parallel to the atom's spin.", "The dipolar part is summed over the spin density of the run without spin–orbit coupling. It leaves out each atom's field on itself, taking an atom to be all the points that lie nearest to it.", "In its projected form, r²SCAN sees the spin density only along the direction that is being tested, so a tilt of the spins away from that direction has no exchange field.", "The finest k-mesh has 31,941 points. The directions' energies are summed on it by tetrahedra, which have no smearing but converge more slowly with the k-mesh. The density, the spin and orbital moments and the elements' shares have a Gaussian smearing of 0.1 eV. The PAW data and the cutoff, of 561 eV, are the defaults of the DFT code.", "The remaining notes are on the crystal's structure and ground state.", "The crystal's relaxation moved far from the starting structure."]}, "run_times": {"this_property": ["r²SCAN single point (4 atoms, 1,183 k-points, spin-polarised): 21 s on 4 vCPUs (Intel Xeon).", "NumPy and SciPy, dipolar sum over the spin density: 2 s on 4 vCPUs (Intel Xeon).", "r²SCAN single point with force-theorem magnetic anisotropy, continued from the converged state, 2 runs (4 atoms, 1,183 k-points, spin-polarised): 1.9 min (9,464-point k-mesh for the non-self-consistent bands) and 5.2 min (31,941-point k-mesh for the non-self-consistent bands) on 4 vCPUs (Intel Xeon).", "Together these used 30 vCPU-minutes."]}}